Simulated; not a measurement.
{"formula": "CuBe2GaSe4", "space_group": "I-42m", "property": "Seebeck coefficient against doping and temperature", "of": {"carriers": "electrons"}, "method": {"name": "Boltzmann equation at a constant relaxation time, on r²SCAN's bands with spin–orbit coupling", "program": "The DFT code and BoltzTraP2 26.3.1", "known_error": "In our only tests with gaps over 1 eV in r²SCAN, on three oxides and TiCoSb, whose gaps reach 2.2 eV, it fell short of all 14 measured coefficients, typically by a third."}, "notes": ["BoltzTraP2 interpolated the bands from 183 k-points that symmetry leaves distinct, and misses further points near the edges by about 1 meV.", "Each mass is that of one parabolic band with as many electrons and the same conductivity or Seebeck coefficient.", "The values without an axis are for grains of all orientations side by side.", "While one sign of carrier conducts, the coefficient depends on how the relaxation time changes with energy, and not on its length. The second set of values has scattering in proportion to the density of states, which in doped crystals missed measurements by more, nearly always falling short, and sometimes had the wrong sign.", "Doping only moves the Fermi level in the static crystal's bands, which is crude at 10²¹ per cm³. Phonon drag and polarons are left out, and whether the crystal can be so doped or so heated isn't calculated.", "The remaining notes are on the crystal's structure and ground state.", "r²SCAN puts Cu's and Ag's filled d levels too high, so such a compound's gap is typically 0.6 to 1.1 eV too narrow, and can close."], "caution": "Some of these results are doubtful; see the notes after them.", "values": {"net_doping_per_cm3": [1e+18, 1e+19, 1e+20, 1e+21], "seebeck_coefficient_microvolt_per_K": {"300 K": [-424, -240, -118, -40], "600 K": [-566, -372, -199, -82], "900 K": [-645, -448, -261, -117]}, "seebeck_coefficient_with_scattering_by_density_of_states_microvolt_per_K": {"300 K": [-337, -153, -49, 4], "600 K": [-452, -259, -103, -6], "900 K": [-529, -333, -154, -27]}, "seebeck_coefficient_by_axis_microvolt_per_K": {"a": {"300 K": [-429, -246, -121, -43], "600 K": [-573, -378, -204, -84], "900 K": [-651, -454, -266, -118]}, "c": {"300 K": [-415, -231, -111, -34], "600 K": [-553, -359, -188, -75], "900 K": [-632, -436, -250, -113]}}, "conductivity_over_relaxation_time_1e18_per_ohm_m_s": {"300 K": [0.057, 0.56, 5.6, 42], "600 K": [0.054, 0.54, 5.2, 40], "900 K": [0.048, 0.48, 4.7, 36]}, "conductivity_over_relaxation_time_by_axis_1e18_per_ohm_m_s": {"a": {"300 K": [0.054, 0.54, 5.6, 46], "600 K": [0.054, 0.54, 5.3, 43], "900 K": [0.049, 0.49, 4.8, 39]}, "c": {"300 K": [0.063, 0.61, 5.6, 36], "600 K": [0.054, 0.54, 5.0, 34], "900 K": [0.046, 0.45, 4.3, 31]}}, "fermi_level_above_the_conduction_band_bottom_eV": {"300 K": [-0.05, 0.01, 0.12, 0.34], "600 K": [-0.18, -0.06, 0.08, 0.32], "900 K": [-0.35, -0.17, 0.03, 0.29]}, "conductivity_mass_in_electron_masses": {"300 K": [0.49, 0.5, 0.51, 0.66], "600 K": [0.52, 0.52, 0.54, 0.7], "900 K": [0.59, 0.59, 0.61, 0.77]}, "seebeck_mass_in_electron_masses": {"300 K": [0.58, 0.63, 0.95, 1.4], "600 K": [0.88, 0.9, 1.0, 1.4], "900 K": [1.1, 1.1, 1.2, 1.5]}, "highest_power_factor_over_relaxation_time_1e10_W_per_m_K2_s": {"300 K": 8.2, "600 K": 27, "900 K": 50}, "doping_at_that_power_factor_per_cm3": {"300 K": 2e+20, "600 K": 1e+21, "900 K": 9e+20}, "seebeck_coefficient_at_that_power_factor_microvolt_per_K": {"300 K": -93, "600 K": -82, "900 K": -124}, "with_a_coefficient_of_at_least_100_microvolt_per_K": {"highest_power_factor_over_relaxation_time_1e10_W_per_m_K2_s": {"300 K": 8.1, "600 K": 26}, "doping_at_that_power_factor_per_cm3": {"300 K": 1e+20, "600 K": 6e+20}, "seebeck_coefficient_at_that_power_factor_microvolt_per_K": {"300 K": -102, "600 K": -100}}, "gap_of_these_bands_eV": 1.94}, "structure": {"cell": {"a": 5.37, "c": 10.769}, "sites": [["Cu", "2a", 0, 0, 0], ["Be", "4d", 0, 0.5, 0.25], ["Ga", "2b", 0, 0, 0.5], ["Se", "8i", 0.248, 0.248, 0.1355]], "relaxed_in": "r²SCAN", "starting_structure": "a calculated one, made by putting other elements into a structure from the Materials Project or the Crystallography Open Database and relaxing it with the learned potential PET-OMat"}, "ground_state": {"method": "r²SCAN", "program": "dft", "energy_above_hull_meV_per_atom": 26, "magnetic_order": "none"}, "notes_on_the_results": {"notes": ["The bands have a gap of 1.94 eV, against a gap of 2.00 eV without spin–orbit coupling.", "Within 0.3 eV of their bottom, the conduction bands have minima at the zone-boundary point k = (0, 0, 1) (one valley), at Γ (one valley, 0.08 eV higher) and at the zone-boundary point k = (0.5, 0.5, 0) (2 valleys, 0.09 eV higher). Here k is in the reciprocal axes of the conventional cell. Valleys with a barrier of under 15 meV between them count as one.", "The highest power factor is sought among the dopings of 10¹⁷ to 10²¹ per cm³ that give the coefficient the carriers' own sign, and leave the Fermi level within 0.5 eV of the gap. At 600 K it is still rising at one of those limits. At 300 and 600 K its coefficient is under 100 μV/K in size, so the carriers' own conduction of heat would leave a poor thermoelectric."]}, "run_times": {"this_property": ["r²SCAN+SOC single point with band energies, 3 runs (8 atoms, 75 k-points): from 11 s (bands at 30 k-points) to 26 s (bands at 119 k-points) on 16 vCPUs (AMD EPYC), summing to 59 s.", "BoltzTraP2, band interpolation and Boltzmann transport (8 atoms, 14 bands, 183 irreducible k-points): 7 s on 4 vCPUs (Intel Xeon).", "BoltzTraP2, band interpolation and search for valleys (8 atoms, 14 bands, 183 irreducible k-points): 3 s on 4 vCPUs (Intel Xeon).", "Together these used 16 vCPU-minutes."]}}